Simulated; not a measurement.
{"formula": "HfZrO4", "space_group": "Cmmm", "property": "a dopant's or impurity's charge states, levels and formation energy", "of": {"defect": "Fe on Zr's site"}, "series": ["Guests on Zr's site in HfZrO4 (Cmmm)", "Fe on Zr's site in different crystals"], "results": {"r²SCAN": {"method": {"name": "r²SCAN supercell at one k-point, searched from several starting structures in PBEsol, corrected for its size, and set against HSE06's band edges", "program": "VASP 6.6.1 for the supercells and the alignment of the band edges, and our DFT code for the host's permittivities, gap in HSE06 and competing phases, with our own scripts for the search, the relaxations and the size correction", "known_error": "As it's run here, against 45 measured levels of 3d metals on a site (19 in Si or Ge), this method was 0.21 eV off on average, or 17% of the gap (101% at worst), and mostly too high, where guessing mid-gap is 24% off. Any that it didn't find in the gap (8) count as at its edge. That missed our pass mark, since it often mistook the change from one guest to another. As it's run here, 30 levels of 3d metals were 0.19 eV from measured ones on average, or 22% of their mean depth, and mostly too high. Any that it didn't find in the gap (1) count as at its edge. The tests of the method as it's run here weren't blind: the calculation, and our rules for which values count, were refined after results on those cases had been seen, though nothing was fitted to them. With earlier builds and no larger supercell, a blind test passed our mark on 28 levels of Ti to Cu, nearly all in tetrahedral semiconductors, whose depths were 0.18 eV from measured ones on average (21% of the mean depth), though both in gaps of over 3.5 eV were 0.8 eV too high. Formation energies were checked only for 8 interstitial 3d metals in Si, and were 0.43 eV (16%) from measured ones on average, and mostly too low.", "formation_energies": "They are VASP's, and aren't shifted to our DFT code's, since no repeat in that code gave one. Only one of the host's elements is set by our DFT code's formation energy of the host. VASP's PAW files here are lighter, and on 247 binary compounds such files' formation energies differed from our DFT code's by 2% on average, but by up to 0.6 eV an ion in oxides."}, "values": {"stable_charges": null, "transition_levels": null, "formation_energy_with_fermi_level_at_valence_band_top_eV": null, "formation_energy_with_fermi_level_in_mid_gap_eV": null}}, "HSE06": {"method": {"name": "HSE06 supercell at one k-point, with the atoms relaxed from where r²SCAN left them after a search in PBEsol, and also from where the other hybrid did, and corrected for its size", "program": "Our DFT code, after the semilocal runs in VASP 6.6.1, with our own scripts for the search, the relaxations and the size correction", "known_error": "As it's run here, against 45 measured levels of 3d metals on a site (19 in Si or Ge), this method was 0.18 eV off on average, or 16% of the gap (101% at worst), where guessing mid-gap is 24% off. Any that it didn't find in the gap (7) count as at its edge. That missed our pass mark, since it often mistook the change from one guest to another. As it's run here, 30 levels of 3d metals were 0.18 eV from measured ones on average, or 21% of their mean depth. Any that it didn't find in the gap (5) count as at its edge. The tests of the method as it's run here weren't blind: the calculation, and our rules for which values count, were refined after results on those cases had been seen, though nothing was fitted to them."}, "values": {"stable_charges": null, "transition_levels": null}}, "DD-RSH-CAM": {"method": {"name": "DD-RSH-CAM supercell at one k-point, with the atoms relaxed from where r²SCAN left them after a search in PBEsol, and also from where the other hybrid did, and corrected for its size", "program": "Our DFT code, after the semilocal runs in VASP 6.6.1, with our own scripts for the search, the relaxations and the size correction", "known_error": "As it's run here, against 42 measured levels of 3d metals on a site (19 in Si or Ge), this method was 0.23 eV off on average, or 19% of the gap (89% at worst), where guessing mid-gap is 24% off. Any that it didn't find in the gap (7) count as at its edge. That missed our pass mark, since it often mistook the change from one guest to another. It gave no value for 3 more. As it's run here, 27 levels of 3d metals were 0.44 eV from measured ones on average, or 51% of their mean depth. We count that as a miss. Any that it didn't find in the gap (7) count as at its edge. It gave no value for 3 more, which may be the harder ones. The tests of the method as it's run here weren't blind: the calculation, and our rules for which values count, were refined after results on those cases had been seen, though nothing was fitted to them."}, "values": {"stable_charges": null, "transition_levels": null}}}, "agreement": "No functional gave this defect settled charges or levels, so there are none to compare. At a charge of −4 the two hybrids ended in different structures. Each tried the other's only where its notes say so, and no value of r²SCAN's comes from either. At a charge of +2 their spins differ, with a net moment of 4 μB in r²SCAN, 4 μB in HSE06 and 6 μB in DD-RSH-CAM. At a charge of +1 their spins differ, with a net moment of 3 μB in r²SCAN, 3 μB in HSE06 and 7 μB in DD-RSH-CAM. At a charge of −4 their spins differ, with a net moment of 0 μB in r²SCAN, 2 μB in HSE06 and 4 μB in DD-RSH-CAM.", "explaining_quantities": {"about": "These are for the first supercell, and the charges that came out stable, except those whose energy is only an estimate. Each functional relaxes from the last one's structure, and stops once it's predicted to gain under 8 meV more (16 in r²SCAN, after its first step), so distances may be a few hundredths of an Å off its own minimum, or still the last one's. One k-point can split bonds that should be equal, by as much as 6% for a soft centre in a narrow gap, and so a splitting of that size doesn't show a real distortion. A guest's move off its site may be false too. Orbitals are Kohn–Sham ones at the supercell's one k-point, which misses the band edges, and count from that functional's own valence-band top with no correction for the cell's charge, so they aren't transition levels. The nearest atoms needn't all be bonded.", "host_band_edges_on_r²SCAN's_structure_with_the_mean_potentials_aligned": {"r²SCAN": {"valence_band_top_eV": 0.0, "conduction_band_bottom_eV": 4.17}, "HSE06": {"valence_band_top_eV": -0.7, "conduction_band_bottom_eV": 4.59}}, "r²SCAN": {"moments_and_shares": "within VASP's atomic spheres", "nearest_atoms_of_the_replaced_atom_Å": {"O": [2.11, 2.11, 2.11, 2.11, 2.11, 2.11]}, "by_charge": {"+1": {"is_settled": false, "no_atom_moved_in_this_functional": true, "nearest_atoms_Å": {"O": [1.89, 1.89, 1.9, 1.9, 1.97, 1.98]}, "guest_off_its_site_Å": 0.0, "largest_move_of_a_host_atom_Å": 0.23, "the_cell's_moment_μB": 3, "moment_on_the_guest_μB": 2.65, "highest_filled_orbital": {"eV": -0.02, "percent_on_the_guest": 0}, "lowest_empty_orbital": {"eV": 0.83, "percent_on_the_guest": 44}}, "0": {"is_settled": false, "no_atom_moved_in_this_functional": true, "nearest_atoms_Å": {"O": [1.9, 1.91, 1.94, 1.94, 2.11, 2.14]}, "guest_off_its_site_Å": 0.01, "largest_move_of_a_host_atom_Å": 0.21, "the_cell's_moment_μB": 4, "moment_on_the_guest_μB": 3.47, "highest_filled_orbital": {"eV": 0.03, "percent_on_the_guest": 34}, "lowest_empty_orbital": {"eV": 1.0, "percent_on_the_guest": 44}}, "-1": {"is_settled": false, "no_atom_moved_in_this_functional": true, "nearest_atoms_Å": {"O": [2.07, 2.08, 2.07, 2.07, 2.08, 2.08]}, "guest_off_its_site_Å": 0.0, "largest_move_of_a_host_atom_Å": 0.05, "the_cell's_moment_μB": 5, "moment_on_the_guest_μB": 4.14, "highest_filled_orbital": {"eV": 0.04, "percent_on_the_guest": 29}, "lowest_empty_orbital": {"eV": 2.17, "percent_on_the_guest": 90}}, "-2": {"is_settled": false, "nearest_atoms_Å": {"O": [2.1, 2.1, 2.2, 2.2, 2.2, 2.21]}, "guest_off_its_site_Å": 0.0, "largest_move_of_a_host_atom_Å": 0.1, "the_cell's_moment_μB": 4, "moment_on_the_guest_μB": 3.67, "highest_filled_orbital": {"eV": 3.05, "percent_on_the_guest": 92}, "lowest_empty_orbital": {"eV": 4.26, "percent_on_the_guest": 88}}}}, "HSE06": {"moments_and_shares": "Hirshfeld's and Voronoi's, in our DFT code", "nearest_atoms_of_the_replaced_atom_Å": {"O": [2.1, 2.1, 2.1, 2.1, 2.11, 2.11]}, "by_charge": {"+2": {"is_settled": false, "nearest_atoms_Å": {"O": [1.83, 1.86, 1.86, 1.86, 1.86, 2.0]}, "guest_off_its_site_Å": 0.14, "largest_move_of_a_host_atom_Å": 0.25, "the_cell's_moment_μB": 4, "moment_on_the_guest_μB": 2.79, "highest_filled_orbital": {"eV": -0.13, "percent_on_the_guest": 0}, "lowest_empty_orbital": {"eV": 1.78, "percent_on_the_guest": 6}}, "+1": {"is_settled": false, "nearest_atoms_Å": {"O": [1.88, 1.88, 1.89, 1.89, 1.95, 1.96]}, "guest_off_its_site_Å": 0.0, "largest_move_of_a_host_atom_Å": 0.22, "the_cell's_moment_μB": 3, "moment_on_the_guest_μB": 3.0, "highest_filled_orbital": {"eV": 0.01, "percent_on_the_guest": 0}, "lowest_empty_orbital": {"eV": 1.7, "percent_on_the_guest": 32}}, "0": {"is_settled": false, "nearest_atoms_Å": {"O": [1.9, 1.91, 1.93, 1.93, 2.1, 2.12]}, "guest_off_its_site_Å": 0.01, "largest_move_of_a_host_atom_Å": 0.2, "the_cell's_moment_μB": 4, "moment_on_the_guest_μB": 3.64, "highest_filled_orbital": {"eV": -0.07, "percent_on_the_guest": 0}, "lowest_empty_orbital": {"eV": 1.88, "percent_on_the_guest": 34}}, "-1": {"is_settled": false, "no_atom_moved_in_this_functional": true, "nearest_atoms_Å": {"O": [2.07, 2.07, 2.07, 2.07, 2.07, 2.07]}, "guest_off_its_site_Å": 0.0, "largest_move_of_a_host_atom_Å": 0.05, "the_cell's_moment_μB": 5, "moment_on_the_guest_μB": 4.27, "highest_filled_orbital": {"eV": -0.06, "percent_on_the_guest": 0}, "lowest_empty_orbital": {"eV": 4.11, "percent_on_the_guest": 83}}, "-2": {"is_settled": false, "nearest_atoms_Å": {"O": [2.11, 2.11, 2.2, 2.2, 2.2, 2.2]}, "guest_off_its_site_Å": 0.0, "largest_move_of_a_host_atom_Å": 0.11, "the_cell's_moment_μB": 4, "moment_on_the_guest_μB": 3.67, "highest_filled_orbital": {"eV": 2.33, "percent_on_the_guest": 88}, "lowest_empty_orbital": {"eV": 5.49, "percent_on_the_guest": 0}}}}, "DD-RSH-CAM": {"moments_and_shares": "Hirshfeld's and Voronoi's, in our DFT code", "nearest_atoms_of_the_replaced_atom_Å": {"O": [2.09, 2.09, 2.09, 2.09, 2.11, 2.11]}, "by_charge": {"+2": {"is_settled": false, "nearest_atoms_Å": {"O": [1.93, 1.93, 1.93, 1.93, 2.07, 2.07]}, "guest_off_its_site_Å": 0.0, "largest_move_of_a_host_atom_Å": 0.17, "the_cell's_moment_μB": 6, "moment_on_the_guest_μB": 4.17, "highest_filled_orbital": {"eV": -0.18, "percent_on_the_guest": 0}, "lowest_empty_orbital": {"eV": 2.04, "percent_on_the_guest": 18}}, "+1": {"is_settled": false, "nearest_atoms_Å": {"O": [1.93, 1.95, 2.0, 2.08, 2.18, 2.19]}, "guest_off_its_site_Å": 0.24, "largest_move_of_a_host_atom_Å": 0.17, "the_cell's_moment_μB": 7, "moment_on_the_guest_μB": 4.44, "highest_filled_orbital": {"eV": -0.14, "percent_on_the_guest": 0}, "lowest_empty_orbital": {"eV": 3.37, "percent_on_the_guest": 3}}, "-1": {"is_settled": false, "no_atom_moved_in_this_functional": true, "nearest_atoms_Å": {"O": [2.06, 2.06, 2.06, 2.06, 2.07, 2.07]}, "guest_off_its_site_Å": 0.0, "largest_move_of_a_host_atom_Å": 0.05, "the_cell's_moment_μB": 5, "moment_on_the_guest_μB": 4.46, "highest_filled_orbital": {"eV": -0.05, "percent_on_the_guest": 0}, "lowest_empty_orbital": {"eV": 6.48, "percent_on_the_guest": 60}}, "-2": {"is_settled": false, "nearest_atoms_Å": {"O": [2.14, 2.14, 2.21, 2.21, 2.21, 2.21]}, "guest_off_its_site_Å": 0.0, "largest_move_of_a_host_atom_Å": 0.12, "the_cell's_moment_μB": 4, "moment_on_the_guest_μB": 3.76, "highest_filled_orbital": {"eV": 1.92, "percent_on_the_guest": 88}, "lowest_empty_orbital": {"eV": 6.68, "percent_on_the_guest": 0}}, "-4": {"is_settled": false, "nearest_atoms_Å": {"O": [2.12, 2.12, 2.21, 2.21, 2.21, 2.21]}, "guest_off_its_site_Å": 0.0, "largest_move_of_a_host_atom_Å": 0.12, "the_cell's_moment_μB": 4, "moment_on_the_guest_μB": 3.75, "highest_filled_orbital": {"eV": 4.81, "percent_on_the_guest": 0}, "lowest_empty_orbital": {"eV": 6.82, "percent_on_the_guest": 0}}}}}, "structure": {"host": {"relaxed_in": "r²SCAN", "relaxed_by": "our DFT code", "cell": {"a": 6.855, "b": 6.871, "c": 3.238}, "sites": [["Hf", "2a", 0, 0, 0], ["Zr", "2c", 0.5, 0, 0.5], ["O", "4g", 0.3043, 0, 0], ["O", "4j", 0, 0.1935, 0.5]], "starting_structure": "a calculated one from the Materials Project"}, "defect_in_r²SCAN": {"supercell_vectors_Å": [[6.855, -6.871, 0.0], [-6.855, -6.871, 0.0], [0.0, 0.0, -9.715]], "the_16_nearest_atoms_from_the_guest_by_charge_Å": {"+1, not settled": [["O", -1.25, 0.0, 1.41], ["O", 1.26, 0.0, -1.41], ["O", -1.26, 0.0, -1.42], ["O", 1.26, 0.0, 1.42], ["O", 0.0, -1.97, 0.0], ["O", 0.0, 1.98, 0.0], ["Zr", 0.0, 0.0, -3.21], ["Zr", 0.01, 0.0, 3.21], ["O", -3.44, -1.32, 0.0], ["O", 3.44, -1.32, 0.0], ["O", -3.44, 1.33, 0.0], ["O", 3.44, 1.33, 0.0], ["Hf", 0.0, -3.39, -1.62], ["Hf", 0.0, -3.39, 1.62], ["Hf", 0.0, 3.39, -1.62], ["Hf", 0.0, 3.39, 1.62]], "0, not settled": [["O", -1.26, 0.01, 1.43], ["O", 1.26, 0.01, -1.43], ["O", -1.28, 0.01, -1.46], ["O", 1.28, 0.01, 1.46], ["O", 0.0, -2.11, 0.0], ["O", 0.0, 2.14, 0.0], ["Zr", -0.01, 0.01, -3.19], ["Zr", 0.01, 0.01, 3.19], ["O", -3.44, -1.31, 0.0], ["O", 3.44, -1.31, 0.0], ["O", -3.44, 1.34, 0.0], ["O", 3.44, 1.34, 0.0], ["Hf", 0.0, -3.39, -1.6], ["Hf", 0.0, -3.39, 1.6], ["Hf", -3.41, 0.01, -1.6], ["Hf", -3.41, 0.01, 1.6]], "-1, not settled": [["O", -1.34, 0.0, -1.58], ["O", -1.34, 0.0, 1.59], ["O", 1.34, 0.0, -1.58], ["O", 1.34, 0.0, 1.58], ["O", 0.0, -2.08, 0.0], ["O", 0.0, 2.08, 0.0], ["Zr", 0.0, 0.0, -3.19], ["Zr", 0.0, 0.0, 3.19], ["O", 3.44, -1.33, 0.0], ["O", -3.44, 1.33, 0.0], ["O", 3.44, 1.33, 0.0], ["O", -3.44, -1.33, 0.0], ["Hf", 0.0, -3.38, -1.6], ["Hf", 0.0, 3.38, -1.6], ["Hf", 0.0, -3.38, 1.6], ["Hf", 0.0, 3.38, 1.6]], "-2, not settled": [["O", 0.0, -2.1, 0.0], ["O", 0.0, 2.1, 0.0], ["O", -1.4, 0.01, -1.69], ["O", 1.4, -0.01, 1.69], ["O", -1.41, 0.0, 1.7], ["O", 1.41, 0.0, -1.7], ["Zr", 0.0, 0.0, 3.17], ["Zr", 0.0, 0.0, -3.17], ["O", -3.45, 1.33, 0.0], ["O", -3.45, -1.33, 0.0], ["O", 3.46, 1.33, 0.0], ["O", 3.46, -1.33, 0.0], ["Hf", 0.0, 3.38, 1.59], ["Hf", 0.0, -3.38, -1.6], ["Hf", 0.0, -3.38, 1.59], ["Hf", 0.0, 3.38, -1.6]]}}}, "notes": {"on all the methods": ["Charges from +2 to −4 were calculated, in a supercell of 72 atoms whose images lie 9.7 Å apart. There, at one mean-value k-point, away from Γ, VASP relaxed 44 defect structures with PBEsol, and then, with r²SCAN, the best at each charge that the defect held. A relaxation stops, often at its first step in the second functional, once it is predicted to gain under 4 meV more in the first or 8 meV in the second (16 after its first step), and that gain is counted. One that runs out of steps may have up to 50 meV left. The size correction (after Kumagai and Oba) uses a static permittivity of 27 to 32 by axis.", "Only the nearest neighbours are listed, so longer bonds may be left out.", "Every value leaves out spin–orbit coupling, which in r²SCAN hardly changes the host's gap.", "The host was relaxed with its symmetry kept. On a coarser k-mesh that both codes took, VASP's gap with the supercell's PAW files differs from our DFT code's in HSE06 by −0.014 eV (−0.3%), and in DD-RSH-CAM by −0.007 eV (−0.1%).", "DD-RSH-CAM's share of exact exchange comes from the electronic permittivity in r²SCAN, and wasn't made self-consistent. Fitted to the screening in the random-phase approximation on r²SCAN's bands, its inverse range is 1.44 Å⁻¹.", "The search can miss a lower structure. In the quickest 59 settled defects of a random sample, twelve further random starting structures at each charge that they held lowered the least energy at some Fermi level by over 0.1 eV in 8, in r²SCAN's first supercell, and by up to 1.3 eV (26% of that gap). This record's search had no such random structures.", "To scale any error here, 0.1 eV is 1.9% of this crystal's gap in HSE06. The tests and other runs of ours that the methods' notes cite mostly used earlier builds of the programs."], "on r²SCAN": ["At a charge of −4, HSE06's search found another spin lower, by up to 1.62 eV. That may not have been run or counted in r²SCAN, so its energy there may be too high, and a level wrong or missing.", "The band edges are HSE06's, by our DFT code, 5.3 eV apart, with the top placed by VASP. Aligned by the mean electrostatic potential, HSE06's valence-band top lies 0.70 eV below r²SCAN's, and its conduction-band bottom 0.42 eV above r²SCAN's, whose gap is 4.17 eV with the supercell's settings. Unless it is said below, a deep level stays put while those edges move, so its depth changes by that edge's shift.", "The defect's levels aren't settled, since at a charge of −3 a run didn't finish or didn't settle.", "The study goes on without counting those runs of the defect, so none of the numbers below is settled. That leaves no calculated state at a charge of −3, though one there may be stable. It may lie far lower, so any formation energy below may be far too high, and any charge beyond those that were calculated is a guess. As the Fermi level rises through the gap, the defect's charge goes from +1 to 0, then −1, then −2. (+1/0) lies 1.06 eV above the valence-band top and 4.24 eV below the conduction-band bottom. (0/−1) lies 1.18 eV above the valence-band top and 4.12 eV below the conduction-band bottom. (−1/−2) lies 3.43 eV above the valence-band top and 1.87 eV below the conduction-band bottom.", "At a charge of −2, with four unpaired electrons and 93% of the atoms' spin on one Fe, it has 6 O at 2.10 to 2.21 Å, where Zr had 6 O at 2.10 Å. At a charge of −1, with five unpaired electrons and 85% of the atoms' spin on one Fe, it has 6 O at 2.08 Å, where Zr had 6 O at 2.10 Å. At a charge of 0, with four unpaired electrons and 89% of the atoms' spin on one Fe, it has 6 O at 1.90 to 2.14 Å, where Zr had 6 O at 2.10 Å. At a charge of +1, with three unpaired electrons and 88% of the atoms' spin on one Fe, it has 6 O at 1.89 to 1.98 Å, where Zr had 6 O at 2.10 Å.", "Formation energy, not settled: 0.35 eV with the Fermi level in mid-gap (0.76 eV at the valence-band top and −4.17 eV at the conduction-band bottom), under the conditions of growth that favour the defect most, with chemical potentials, counted from the elements at 0 K, of −2.59 eV for Fe and −9.04 eV for Zr, in equilibrium with O₂ gas at 1000 K and 1 bar, solid Fe₂O₃ from the Materials Project and solid ZrO₂ from the Materials Project. Where the energy is below zero, the defect would form until it had moved the Fermi level. These energies put the crystal 53 meV per atom above its competing phases of other formulas, so it is taken as level with them, which narrows the chemical potentials' range or fixes them.", "At a charge of −2 the defect can capture a hole from the valence-band top, which frees 3.43 eV. Its luminescence isn't settled, since its levels aren't, so these numbers are only for information. The atoms then move, by 1.2 amu^½ Å in mass-weighted distance, and give 0.99 eV to phonons, so the emission peaks at 2.44 eV. Of that relaxation, 0.36 eV is the correction for the cell's size, mostly for the ions' polarisation beyond it. The motion and its forces are only those within the cell. By the forces that set off that motion, the phonons' mean energy is 71 meV, and so the Huang–Rhys factor is 14. That makes the band 0.62 eV wide at half its height in the cold, and 0.66 eV at 300 K. The two states' parabolas cross 1.5 eV up, which is the classical barrier to capture without light. Any error in HSE06's gap passes into these energies.", "Where Fe has a partly filled d or f shell, its levels are less sure, since r²SCAN misplaces such a shell.", "The chemical potentials rest on energies at 0 K in r²SCAN, by our DFT code, of the elements, the host and any competing phases, each relaxed within its symmetry and searched for lower magnetic states in small cells. Those phases were picked from lists of known and predicted crystals by earlier calculations and learned potentials' estimates, so one may have been missed. Unmeasured cells that seem to be only the host with a little of the guest weren't counted."], "on HSE06": ["The defect's levels aren't settled, since at a charge of −3 a run didn't finish or didn't settle. The study goes on without counting those runs of the defect, so none of the numbers below is settled. That leaves no calculated state at a charge of −3, though one there may be stable. It may lie far lower, so any formation energy below may be far too high, and any charge beyond those that were calculated is a guess.", "Our DFT code then relaxed the perfect cell and nine of the defect's structures in HSE06, on the same lattice. The perfect cell's atoms moved by up to 0.01 Å, which gained 0.09 eV, and the defect's structures were given the same moves beforehand. The valence-band top and the gap of 5.36 eV are HSE06's by our DFT code for the crystal's own cell, whose atoms were relaxed likewise, but on a k-mesh and with its symmetry kept. That widened the gap by 0.06 eV.", "At each structure's end our DFT code searched for a lower electronic state, with the net spin free. The atoms were held in that search, so it can miss a state that is lower only once they have moved. At a charge of −4 the state that counts is that search's, with two unpaired electrons, and lies 1.62 eV below the state with no net spin from which the search began, which is part of its gain on relaxing.", "At a charge of +2 the defect was also relaxed from the structure and spin that it has in DD-RSH-CAM, which gave no clearly lower state that it holds tightly. At a charge of +1 the defect was also relaxed from the structure and spin that it has in DD-RSH-CAM, which gave no clearly lower state that it holds tightly.", "As the Fermi level rises through the gap, the defect's charge goes from +2 to +1, then 0, then −1, then −2. (+2/+1) lies 0.48 eV above the valence-band top and 4.88 eV below the conduction-band bottom. (+1/0) lies 0.54 eV above the valence-band top and 4.82 eV below the conduction-band bottom. (0/−1) lies 0.69 eV above the valence-band top and 4.67 eV below the conduction-band bottom. (−1/−2) lies 3.23 eV above the valence-band top and 2.13 eV below the conduction-band bottom.", "Counting from the valence-band top, the study from r²SCAN's energies, in HSE06's gap of 5.30 eV on r²SCAN's structure, has (+1/0) at 1.06 eV; (0/−1) at 1.18 eV; (−1/−2) at 3.43 eV.", "At a charge of −2, with four unpaired electrons and 92% of the atoms' spin on one Fe, it has 6 O at 2.11 to 2.20 Å, where Zr had 6 O at 2.10 Å. At a charge of −1, with five unpaired electrons and 86% of the atoms' spin on one Fe, it has 6 O at 2.07 Å, where Zr had 6 O at 2.10 Å. At a charge of 0, with four unpaired electrons and 90% of the atoms' spin on one Fe, it has 6 O at 1.90 to 2.12 Å, where Zr had 6 O at 2.10 Å. At a charge of +1, with three unpaired electrons and 92% of the atoms' spin on one Fe, it has 6 O at 1.88 to 1.96 Å, where Zr had 6 O at 2.10 Å. At a charge of +2, with four unpaired electrons and 67% of the atoms' spin on one Fe, it has 6 O at 1.83 to 2.00 Å, where Zr had 6 O at 2.10 Å.", "The defect's own relaxation in HSE06 gained 0.39 eV at +2, 0.01 eV at +1, 0.00 eV at 0, 0.00 eV at −1, 0.01 eV at −2 and 1.69 eV at −4.", "At a charge of −2 the defect can capture a hole from the valence-band top, which frees 3.23 eV. Its luminescence isn't settled, since its levels aren't, so these numbers are only for information. The atoms then move, by 1.3 amu^½ Å in mass-weighted distance, and give 1.10 eV to phonons, so the emission peaks at 2.13 eV. Of that relaxation, 0.36 eV is the correction for the cell's size, mostly for the ions' polarisation beyond it. The motion and its forces are only those within the cell. By the forces that set off that motion, the phonons' mean energy is 71 meV, and so the Huang–Rhys factor is 15. That makes the band 0.66 eV wide at half its height in the cold, and 0.70 eV at 300 K. The two states' parabolas cross 1.0 eV up, which is the classical barrier to capture without light. Any error in HSE06's gap passes into these energies.", "Where Fe has a partly filled d or f shell, its levels are less sure, since its starting structures and spins come from semilocal functionals, and a hybrid too can misplace such a shell."], "on DD-RSH-CAM": ["The defect's levels aren't settled, since at a charge of −3 a run didn't finish or didn't settle. The study goes on without counting those runs of the defect, so none of the numbers below is settled. That leaves no calculated state at a charge of −3, though one there may be stable. It may lie far lower, so any formation energy below may be far too high, and any charge beyond those that were calculated is a guess.", "Our DFT code then relaxed the perfect cell and nine of the defect's structures in DD-RSH-CAM, on the same lattice. The perfect cell's atoms moved by up to 0.02 Å, which gained 0.13 eV, and the defect's structures were given the same moves beforehand. The valence-band top and the gap of 6.52 eV are DD-RSH-CAM's by our DFT code for the crystal's own cell, whose atoms were relaxed likewise, but on a k-mesh and with its symmetry kept. That widened the gap by 0.09 eV. DD-RSH-CAM's share of exact exchange falls from 100% at short range to 22% at long range, which is the inverse of the crystal's electronic permittivity, and is half way between at 0.3 Å. Where a band edge is made of d levels whose shell isn't full, DD-RSH-CAM's gap can be far too wide: by 1 to 3 eV in the monoxides from MnO to NiO (Liu et al., 2020, J. Phys.: Condens. Matter 32, 015502). In our tests it is 0.7 eV too wide in TiO₂, whose shell is empty, and in LiCoO₂, whose cobalt has no moment, it is 6.5 eV where HSE06 gives 4.2.", "At each structure's end our DFT code searched for a lower electronic state, with the net spin free. The atoms were held in that search, so it can miss a state that is lower only once they have moved. At a charge of +2 the state that counts is that search's, with six unpaired electrons, and lies 0.05 eV below the state with four unpaired electrons from which the search began, which is part of its gain on relaxing. At a charge of +1 the state that counts is that search's, with seven unpaired electrons, and lies 0.08 eV below the state with three unpaired electrons from which the search began, which is part of its gain on relaxing.", "At a charge of +2 the defect was also relaxed from the structure and spin that it has in HSE06, which gave no clearly lower state that it holds tightly. At a charge of +1 the defect was also relaxed from the structure and spin that it has in HSE06, which gave no clearly lower state that it holds tightly.", "As the Fermi level rises through the gap, the defect's charge goes from +2 to +1, then −1, then −2, then −4. (+2/+1) lies 0.22 eV above the valence-band top and 6.30 eV below the conduction-band bottom. (+1/−1) lies 1.50 eV above the valence-band top and 5.02 eV below the conduction-band bottom. It takes more than one electron at once (negative U), and there the charge 0 lies 0.96 eV higher. (−1/−2) lies 4.38 eV above the valence-band top and 2.14 eV below the conduction-band bottom. (−2/−4) isn't settled: at a charge of −3, a state that holds its hole may be missing. Whatever that state's energy, the charges −2 and −4 cross 6.15 eV above the valence-band top and 0.37 eV below the conduction-band bottom. The charge of −2 may not be stable at all, since the state at a charge of −3 may lie lower.", "Counting from the valence-band top, the study from r²SCAN's energies, in HSE06's gap of 5.3 eV, has (+1/0) at 1.06 eV; (0/−1) at 1.18 eV; (−1/−2) at 3.43 eV. That puts (+1/0) 4.24 eV, (0/−1) 4.12 eV and (−1/−2) 1.87 eV below HSE06's conduction-band bottom.", "At a charge of −2, with four unpaired electrons and 94% of the atoms' spin on one Fe, it has 6 O at 2.14 to 2.21 Å, where Zr had 6 O at 2.09 Å. At a charge of −1, with five unpaired electrons and 89% of the atoms' spin on one Fe, it has 6 O at 2.07 Å, where Zr had 6 O at 2.09 Å. At a charge of −4, with four unpaired electrons and 65% of the atoms' spin on one Fe, it has 6 O at 2.12 to 2.21 Å, where Zr had 6 O at 2.09 Å. At a charge of +1, with seven unpaired electrons and 63% of the atoms' spin on one Fe, it has 6 O at 1.93 to 2.19 Å, where Zr had 6 O at 2.09 Å. At a charge of +2, with six unpaired electrons and 64% of the atoms' spin on one Fe, it has 6 O at 1.93 to 2.07 Å, where Zr had 6 O at 2.09 Å.", "The defect's own relaxation in DD-RSH-CAM gained 1.00 eV at +2, 2.24 eV at +1, 0.10 eV at 0, 0.00 eV at −1, 0.04 eV at −2 and 0.71 eV at −4.", "At a charge of −2 the defect can capture a hole from the valence-band top, which frees 4.38 eV. Its luminescence isn't settled, since its levels aren't, so these numbers are only for information. The atoms then move, by 1.4 amu^½ Å in mass-weighted distance, and give 1.25 eV to phonons, so the emission peaks at 3.13 eV. Of that relaxation, 0.39 eV is the correction for the cell's size, mostly for the ions' polarisation beyond it. The motion and its forces are only those within the cell. By the forces that set off that motion, the phonons' mean energy is 71 meV, and so the Huang–Rhys factor is 18. That makes the band 0.70 eV wide at half its height in the cold, and 0.75 eV at 300 K. The two states' parabolas cross 2.0 eV up, which is the classical barrier to capture without light. Any error in DD-RSH-CAM's gap passes into these energies.", "Where Fe has a partly filled d or f shell, its levels are less sure, since its starting structures and spins come from semilocal functionals, and a hybrid too can misplace such a shell. That near the valence-band top, and at so high a charge, (+2/+1) may not lie in the gap at all, given the error of the correction for the cell's size."]}, "run_times": ["HSE06 single point, with a search for lower states, in our DFT code (72 atoms): 20 s on one H200.", "HSE06 relaxation, with a search for lower states, in our DFT code (72 atoms): 18 s on one H200.", "HSE06 band edges of the host in our DFT code (6 atoms): 9 s on 16 vCPUs (AMD EPYC).", "HSE06 relaxation of the host's own cell in our DFT code (6 atoms): 38 s on 8 vCPUs (Intel Xeon).", "HSE06 band edges of the host in our DFT code (6 atoms): 15 s on 8 vCPUs (AMD EPYC).", "HSE06 relaxation, with a search for lower states, in our DFT code, 9 runs (72 atoms): 630 to 8,560 s each on 8 vCPUs (AMD EPYC, Intel Xeon).", "DD-RSH-CAM single point, with a search for lower states, in our DFT code (72 atoms): 28 s on one H200.", "DD-RSH-CAM relaxation, with a search for lower states, in our DFT code (72 atoms): 21 s on one H200.", "DD-RSH-CAM band edges of the host in our DFT code (6 atoms): 15 s on 16 vCPUs (AMD EPYC).", "DD-RSH-CAM relaxation of the host's own cell in our DFT code (6 atoms): 37 s on 8 vCPUs (AMD EPYC).", "DD-RSH-CAM band edges of the host in our DFT code (6 atoms): 45 s on 8 vCPUs (Intel Xeon).", "DD-RSH-CAM relaxation, with a search for lower states, in our DFT code, 9 runs (72 atoms): 3,212 to 23,102 s each on 8 vCPUs (AMD EPYC, Intel Xeon).", "HSE06 single point, with a search for lower states, in our DFT code (72 atoms): 472 s on 8 vCPUs (AMD EPYC).", "DD-RSH-CAM single point, with a search for lower states, in our DFT code (72 atoms): 1,233 s on 8 vCPUs (Intel Xeon)."]}